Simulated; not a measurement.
{"formula": "Ca2GaSn2", "space_group": "C2/m", "property": "Bader charges", "method": {"name": "r²SCAN, with Bader's analysis of the density", "program": "our DFT code", "known_error": "In our tests on over 100 crystals, our DFT code's and VASP's mean charges of an element differed by 0.01 e in the median, and by about 0.3 e at most, in perchlorates, where our DFT code's match a calculation with all the electrons."}, "notes": ["Sites are numbered by element in the order of the structure's list, and are given only where an element's atoms differ by 0.05 e or more.", "A Bader charge is not an oxidation state: in a salt it's usually smaller, and in an alloy it also counts how the atoms share the space.", "Our own script averages the atoms' charges, and gives any maximum of the density on a bond between two like atoms of a non-metal or metalloid to those atoms.", "Electrons between the atoms, as in an electride, count as an atom's unless the density has a maximum there.", "The values leave out spin–orbit coupling."], "values": {"mean_charges_e": {"Ca": 1.35, "Ga": -0.48, "Sn": -1.11}, "charges_of_unlike_sites_e": {"Sn1": -0.82, "Sn2": -1.4}, "mean_basin_volumes_Å3": {"Ca": 15.8, "Ga": 25.3, "Sn": 39.0}}, "structure": {"cell": {"a": 11.647, "b": 4.662, "c": 11.015, "beta": 115.47}, "sites": [["Ca", "4i", 0.005, 0, 0.1727], ["Ca", "4i", 0.1768, 0, 0.6083], ["Ga", "4i", 0.3097, 0, 0.161], ["Sn", "4i", 0.3429, 0, 0.9248], ["Sn", "4i", 0.459, 0, 0.61]], "relaxed_in": "r²SCAN", "starting_structure": "a calculated one from the Alexandria database"}, "ground_state": {"method": "r²SCAN", "program": "our DFT code", "energy_above_hull_meV_per_atom": 65, "magnetic_order": "none"}, "run_times": {"this_property": ["Our DFT code, r²SCAN single point with Bader charges (10 atoms, 384 k-points): 17 s on 16 vCPUs (AMD EPYC)."]}}